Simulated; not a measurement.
{"formula": "MgO", "space_group": "Fm-3m", "property": "the electronic and static permittivities, Born charges and optical vibrations at Γ", "method": {"name": "the dielectric response, starting from the crystal as relaxed in BLYP", "program": "our DFT code", "run_in": "BLYP", "as_run": ["Our DFT code calculated the response to a field and the vibrations at Γ by perturbation theory in BLYP, for the relaxed crystal."], "by_quantity": ["birefringence: BLYP, of the electrons alone, at long wavelengths; in size", "refractive index: BLYP, of the electrons alone, at long wavelengths"], "in_general": "Perturbation theory gives the electronic permittivity and, except in most magnets, the Born charges. Where it can't take the ground state's functional, another stands in. Harmonic vibrations give the ions' part. Against measurements, r²SCAN's electronic permittivity was typically 5% off (HSE06's 2%), at worst 31% high or 66% low, and the top frequency 3%. Across 120 crystals, r²SCAN's static permittivity was typically 4% off below 20, and 21% above. Our DFT code gives the electrons' response and force constants. A repeat uses VASP. Our own scripts take slopes where runs give only forces or Berry phases, impose symmetry and sum rules, find the modes, and apply Gonze and Lee's formulas."}, "notes": ["Our DFT code calculated the response to a field and the vibrations at Γ by perturbation theory in BLYP, for the relaxed crystal."], "values": {"electronic_permittivity": 3.14, "static_permittivity": 12.0, "refractive_index": 1.773, "birefringence": 0, "lowest_optical_vibration_at_Γ_in_cm⁻¹": 346, "highest_vibration_at_Γ_without_the_longitudinal_shift_in_cm⁻¹": 346, "highest_vibration_at_Γ_with_the_longitudinal_shift_in_cm⁻¹": 675}, "structure": {"cell": {"a": 4.274}, "sites": [["Mg", "4a", 0, 0, 0], ["O", "4b", 0.5, 0.5, 0.5]], "relaxed_in": "BLYP", "starting_structure": "a measured one from the Crystallography Open Database"}, "notes_on_the_results": {"notes": ["Electronic permittivity ε∞, with the ions held: 3.14. Well below the gap and above the vibrations, the mean gives a refractive index of 1.773.", "Born charges in e, as means over directions: Mg +2.01, O −2.01.", "Static permittivity, with the ions free and the cell held: 12.0. The ions' part comes from the vibration at 346 cm⁻¹, whose kinetic energy is 60% O and 40% Mg.", "Optical vibrations at Γ, without the longitudinal shift, in cm⁻¹: 346* (×3). Those marked * are infrared-active. With the field that a long polar wave brings, the highest frequency in any direction is 675 cm⁻¹."]}, "run_times": {"this_calculation": ["Our DFT code, BLYP DFPT Γ-point phonons, permittivity and Born charges with their ground state (2 atoms, 432 k-points, 576-point k-mesh for the field's response in a reduced basis): 5 s on 4 vCPUs (Intel Xeon)."]}}